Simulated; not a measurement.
{"formula": "Fe6Si", "space_group": "R-3m", "property": "plasma frequency and Fermi velocity", "method": {"name": "r²SCAN", "program": "The DFT code and BoltzTraP2 26.3.1", "known_error": "In our tests on 28 metals, its plasma frequencies missed the measured ones by 13% in the median and were mostly too high, most of all in the magnets Fe and FeSn, at 1.7 and 2.6 times the measured."}, "notes": ["BoltzTraP2 interpolated the bands from 786 irreducible k-points. The sums over the Fermi surface are at 300 K, without spin–orbit coupling. The plasma frequency is Drude's, unscreened. All electrons are taken to have one mean free path λ, which isn't calculated. Correlations that make electrons heavier are left out.", "These are the figures of the magnetic order that is given, and can change much with that order.", "The remaining notes are on the crystal's structure and ground state.", "r²SCAN puts the magnetic metals Cr, Fe and Co too low in energy beside many of their compounds, so one that has been made can seem unstable, most of all where that element is among its competing phases.", "r²SCAN can give a metal moments that are too large, or that the real one lacks, and can choose the wrong order."], "structure": {"cell": {"a": 4.026, "c": 17.177}, "sites": [["Fe", "6c", 0, 0, 0.1437], ["Fe", "6c", 0, 0, 0.285], ["Fe", "6c", 0, 0, 0.4267], ["Si", "3a", 0, 0, 0]], "relaxed_in": "r²SCAN", "starting_structure": "a guess, made by putting other elements into another crystal's structure, and relaxing or resizing it with learned potentials"}, "values": {"plasma_frequency_eV": 5.29, "rms_fermi_velocity_1e5_m_per_s": 4.28, "resistivity_times_mean_free_path_1e-16_ohm_m2": 9.78, "lowest_plasma_frequency_eV": 4.54, "highest_plasma_frequency_eV": 5.63, "resistivity_times_mean_free_path_along_best_axis_1e-16_ohm_m2": 8.7, "resistivity_times_mean_free_path_along_worst_axis_1e-16_ohm_m2": 13.0, "spin_polarisation_of_current_percent": 68}, "ground_state": {"method": "r²SCAN", "program": "dft", "energy_above_hull_meV_per_atom": 3, "magnetic_order": "ferromagnetic"}, "notes_on_the_results": {"notes": ["The plasma frequency is 5.63 eV in the ab plane and 4.54 along c, with a root mean square of 5.29.", "The resistivity times λ is 8.70 × 10⁻¹⁶ Ω m² in the ab plane and 13.0 along c, with a harmonic mean of 9.78.", "The mean plasma frequency is 4.85 eV for the majority spin and 2.11 eV for the minority spin, which add in squares. In these sums the two spins have 0.18 and 0.49 states per eV and atom, with root-mean-square velocities of 7.52 and 2.00 × 10⁵ m/s. With one relaxation time, the current's spin polarisation is 68%, in favour of the majority spin."]}, "run_times": {"this_property": ["r²SCAN single point with band energies, 6 runs (7 atoms, 1,323 k-points, spin-polarised): from 14 s (bands at 133 k-points) to 19 s (bands at 264 k-points) on 16 vCPUs (AMD EPYC), summing to 95 s.", "BoltzTraP2, band interpolation and Boltzmann transport, 3 runs (7 atoms, 9 bands): from 16 s (786 irreducible k-points) to 22 s (264 irreducible k-points) on 4 vCPUs (AMD EPYC), summing to 59 s.", "Together these used 29 vCPU-minutes."]}}